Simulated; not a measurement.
{"molecule": "P(NMe2)2", "what": "The cross section and rate for the ionisation of bis(dimethylamido)phosphorus by electrons, with its polarisability, in the gas", "formula": "C4H12N2P", "ligands": {"NMe2": "dimethylamido"}, "about": "Each species is calculated as one molecule in vacuum, in its lowest form found. Molecules are chosen to fill series, and some have never been made.", "series": ["The ions of M(NMe2)2, in the gas", "The ions of PX2, in the gas", "The ions of PH₂₋ₙ(NMe2)ₙ, in the gas", "The ions of P(NMe2)ₙ, in the gas"], "method": {"structure": "The lowest form found of the neutral, a doublet, from starts that the learned potential OrbMol-v2 proposed. It was relaxed in ωB97X-D3(BJ), in PySCF.", "cross_section": "The binary-encounter-Bethe (BEB) model of Kim and Rudd (Phys. Rev. A 50, 3954), a formula with no fitted constant, on the binding and kinetic energies of Hartree–Fock orbitals from PySCF 2.15.1. Those are in def2-TZVP. The level with the largest share (97%) of the orbital that ωB97X-D3(BJ)'s ion lacks is moved to ωB97M-V's vertical ionisation energy, as is any that lies above that, and the others keep Hartree–Fock's energies, which are often too deep. The rates depend strongly on those levels, so they're rougher than the peak. It's the total over all the ions that a collision gives, but leaves out excitation followed by autoionisation. Orbitals of like energies are listed together. Atoms beyond Ne have that basis uncontracted, and SBKJC core potentials, after Huo and Kim (Chem. Phys. Lett. 319, 576). Ionisation from those cores is left out.", "on_G₀W₀'s_levels": "The same sum, on ωB97X-D3(BJ)'s orbitals in that basis, with their binding energies from PySCF's G₀W₀ (density-fitted, by analytic continuation), and with no level moved. Each estimates a band of the photoelectron spectrum, without spin–orbit coupling, though beyond about 20 eV a real band often breaks up into satellites. Levels that DFT puts deeper than 40 eV only keep DFT's energies, and are marked so. A level's make-up is Löwdin's, in the free atoms' orbitals. Each spin has levels of its own, which only roughly stand for the ion's multiplets.", "dipole_and_polarisability": "ωB97M-V without its VV10 term, in PySCF, with all electrons in x2c-TZVPPall and diffuse functions. The polarisability is the electronic part alone, from the dipole in small static fields."}, "checks_against_measurements": ["On 13 measured peak cross sections of main-group molecules (etchants, CO2 and halides of Si, Ga, Ge and Sn), BEB on Hartree–Fock's levels is off by a mean of 1.54 Å² (20.6%), and it misses the limits that were set beforehand (20% in values, 50% in their differences, and 85% of those with the right sign). Its mean signed error is -9.8%, and its largest is 3.71 Å². Its differences between related molecules are 38% off, and 10 of the 11 that are clearly not zero have the right sign. On those 13, BEB on G₀W₀'s levels is off by 22.7%, and misses the limits too. On 7 more (alcohols, oxides of nitrogen and C2H2), which are too few to judge, the two are off by 12.5% and 20.6%, or 16.1% and 19.5% with a rough value for SiMe4.", "The rates, and the cross sections away from the peak, aren't checked.", "On 240 measured photoelectron bands up to 20 eV, of 50 small closed-shell molecules with no metal (matched in order), G₀W₀ is off by a mean of 0.24 eV (1.6%) and at most 1.0 eV, which passes the limit of 3% that was set beforehand. On 58 measured first bands of closed shells, many with heavy atoms, G₀W₀ is off by a mean of 0.15 eV (1.3%) and at most 0.5 eV, which passes the limit of 3% that was set beforehand. Radicals' aren't checked.", "On 16 measured polarisabilities (of hydrides, halides, three metallocenes and OsO4), ωB97M-V is off by a mean of 0.31 Å³ (3.6%), which passes the limit of 6% that was set beforehand, as do its trends. It had no case like this one, so this counts as unchecked."], "vertical_ionisation_energy_eV": {"ωB97M-V": 6.04, "PBE0-D3(BJ)": 6.13, "r²SCAN-D4": 6.07, "B2GP-PLYP-D3(BJ)": 5.99, "CCSD(T)": 6.01}, "Hartree–Fock_orbitals_[binding_eV,kinetic_eV,electrons]": [[7.2, 29.8, 1, "moved to the ionisation energy"], [8.8, 37.9, 1], [9.6, 40.2, 1], [10.3, 37.4, 1], [11.3, 27.4, 1], [11.6, 31.7, 1], [12.1, 30.3, 1], [13.5, 37.0, 2], [14.0, 33.1, 4], [14.8, 27.5, 4], [15.2, 26.4, 2], [16.1, 33.5, 2], [16.6, 32.3, 2], [16.9, 28.5, 1], [17.3, 27.7, 3], [17.7, 29.5, 2], [19.4, 32.2, 1], [20.0, 32.3, 1], [22.9, 38.9, 2], [24.7, 30.8, 2], [26.0, 36.9, 4], [32.5, 47.8, 2], [33.4, 43.8, 2], [306.1, 436.0, 8], [423.1, 601.8, 4]], "BEB_cross_section_Å²": {"8 eV": 0.453, "10 eV": 0.983, "12 eV": 1.74, "15 eV": 3.3, "20 eV": 7.13, "30 eV": 13.0, "50 eV": 18.0, "70 eV": 19.0, "100 eV": 18.4, "200 eV": 14.5, "500 eV": 8.46, "1000 eV": 5.11}, "its_peak": {"eV": 73, "Å²": 19.0}, "BEB_rate_coefficient_for_Maxwellian_electrons_m³_per_s": {"kT = 2 eV": {"value": 1.3e-15, "with_the_methods'_highest_and_lowest_ionisation_energies": [1.2e-15, 1.3e-15]}, "kT = 3 eV": {"value": 6.3e-15, "with_the_methods'_highest_and_lowest_ionisation_energies": [6.1e-15, 6.4e-15]}, "kT = 5 eV": {"value": 3e-14, "with_the_methods'_highest_and_lowest_ionisation_energies": [3e-14, 3e-14]}, "kT = 10 eV": {"value": 1.4e-13, "with_the_methods'_highest_and_lowest_ionisation_energies": [1.4e-13, 1.4e-13]}}, "on_G₀W₀'s_levels": {"G₀W₀_levels_[binding_eV,kinetic_eV,electrons,make-up]": [[6.3, 30.1, 1, "64% P 3p, 25% N 2p"], [8.1, 41.0, 1, "65% N 2p"], [8.6, 42.0, 1, "65% N 2p"], [9.6, 36.1, 1, "53% N 2p"], [10.3, 32.7, 1, "41% N 2p, 31% P 3p"], [10.6, 28.0, 1, "39% P 3p, 21% N 2p"], [11.1, 29.9, 1, "35% P 3p, 22% N 2p"], [12.7, 37.8, 2, "34% C 2p, 30% N 2p"], [13.2, 33.4, 4, "54% C 2p, 34% H 1s"], [14.0, 28.1, 4, "59% C 2p, 38% H 1s"], [14.3, 26.7, 2, "50% C 2p, 31% H 1s"], [15.0, 33.9, 2, "50% C 2p, 24% N 2p"], [15.5, 31.3, 3, "48% C 2p, 25% N 2p"], [15.8, 28.5, 3, "46% C 2p, 25% N 2p"], [16.3, 30.3, 2, "40% C 2p, 30% N 2p"], [17.9, 33.8, 2, "28% C 2p, 22% H 1s"], [20.4, 40.1, 2, "31% H 1s, 25% C 2s"], [21.7, 30.6, 2, "29% N 2p, 24% C 2s"], [23.0, 38.1, 4, "47% C 2s, 30% H 1s"], [27.7, 48.7, 2, "46% N 2s, 24% C 2s"], [28.4, 44.2, 2, "46% N 2s"], [280.1, 435.5, 8, "99% C 1s", "DFT's"], [392.1, 601.4, 4, "100% N 1s", "DFT's"]], "BEB_cross_section_Å²": {"8 eV": 0.353, "10 eV": 1.06, "12 eV": 2.08, "15 eV": 4.11, "20 eV": 8.71, "30 eV": 15.3, "50 eV": 20.5, "70 eV": 21.4, "100 eV": 20.6, "200 eV": 16.0, "500 eV": 9.28, "1000 eV": 5.59}, "its_peak": {"eV": 70, "Å²": 21.4}, "BEB_rate_coefficient_for_Maxwellian_electrons_m³_per_s": {"kT = 2 eV": 1.4e-15, "kT = 3 eV": 7.2e-15, "kT = 5 eV": 3.6e-14, "kT = 10 eV": 1.6e-13}, "agreement": "Its first level, at 6.31 eV, is 4% above ωB97M-V's vertical ionisation energy. Its peak is 13% above that on Hartree–Fock's levels, and its rate at kT = 3 eV is 14% above theirs."}, "in_ωB97M-V": {"dipole_moment_D": 1.54, "mean_polarisability_Å³": 15.3}, "atoms_in_ωB97X-D3(BJ)_Å": "P 0.000 0.000 0.000; C 0.657 2.645 -0.461; N 1.050 1.334 0.024; C 2.473 1.068 -0.058; H 0.975 2.802 -1.510; H -0.436 2.746 -0.411; H 1.111 3.440 0.157; H 2.680 0.045 0.291; H 3.036 1.769 0.583; H 2.858 1.169 -1.092; C -1.273 1.412 2.006; N -1.358 0.692 0.749; C -2.647 0.078 0.497; H -1.977 2.263 2.015; H -0.255 1.801 2.142; H -1.516 0.758 2.866; H -2.615 -0.478 -0.452; H -3.434 0.849 0.416; H -2.940 -0.623 1.302", "run_times": ["ωB97X-D3(BJ) relaxations of a neutral species, with its vibrations, and its single points in four functionals and with spin–orbit coupling, and its ions at that structure, its Hartree–Fock orbitals and its dipole in small fields, in PySCF (19 atoms): 806 s on 8 vCPUs (AMD EPYC).", "ωB97X-D3(BJ) single points of a neutral and its cation, with the neutral's Hartree–Fock orbitals and G0W0 levels, in PySCF (19 atoms): 191 s on 8 vCPUs (Intel Xeon)."]}